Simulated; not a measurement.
{"series": "Crystals in I4/mmm with 1 Ca, 2 Ni and 2 X in the primitive cell (further candidates)", "what_changes": "the element X, and at times its site or the structure's type", "about": "These values are gathered from the members' own records, and the series may have further members that aren't given here. A pair of members is compared in the methods that have both. The methods disagree on it if two put it in opposite orders, each by more than any stated margin, and it's otherwise too close to tell if one is within that margin. Signs are counted likewise. A percentage is null where the mean size is within the margin. Agreement between methods doesn't show that they're right.", "quantities": [{"quantity": "the mean ρλ at 295 K, in 1e-16 Ω m²", "methods_and_checks": ["Plane-wave PAW DFT, on perfect crystals, each at its functional's own 0 K lattice."], "members": [{"member": "CaNi2Si2 (space group I4/mmm)", "note": "In HSE06 the program warned of a possible lower state, with a gap or unpaired spins, though true metals can get that warning too. A search of the primitive cell found one 36 meV an atom lower, with moments of up to 0.61 µB. All other HSE06 values here are of the higher state. In HSE06 the lower one's mean ρλ is 12.6e-16 Ω m², or 1.34 times the higher one's. Hybrids tend to overstate metals' magnetism, and no finer mesh was tried, so the real crystal may have no such state.", "r²SCAN": 9.45, "PBEsol": 9.34, "RPBE": 9.73, "r²SCAN with spin–orbit coupling": 9.52, "LAK": 9.49, "TASK": 9.49, "HSE06": 9.38}, {"member": "CaNi2P2 (space group I4/mmm)", "note": "In HSE06 the program warned of a possible lower state, with a gap or unpaired spins, though true metals can get that warning too. A search of the primitive cell found none.", "r²SCAN": 12.3, "PBEsol": 12.1, "RPBE": 12.6, "r²SCAN with spin–orbit coupling": 12.3, "LAK": 12.3, "TASK": 12.3, "HSE06": 12.5}, {"member": "CaNi2Ge2 (space group I4/mmm)", "note": "In HSE06 the program warned of a possible lower state, with a gap or unpaired spins, though true metals can get that warning too. A search of the primitive cell found one 46 meV an atom lower, with moments of up to 0.64 µB. All other HSE06 values here are of the higher state. In HSE06 the lower one's mean ρλ is 13.1e-16 Ω m², or 1.35 times the higher one's. Hybrids tend to overstate metals' magnetism, and no finer mesh was tried, so the real crystal may have no such state.", "r²SCAN": 9.8, "PBEsol": 9.63, "RPBE": 10.1, "r²SCAN with spin–orbit coupling": 9.84, "LAK": 9.78, "TASK": 9.9, "HSE06": 9.68}], "agreement": {"margin": 0.05, "all methods": {"on_each_member's_sign": {"agree": 3, "disagree": 0}, "on_each_pair's_order": {"agree": 3, "disagree": 0}}, "PBEsol against r²SCAN": {"on_each_member's_sign": {"agree": 3, "disagree": 0}, "on_each_pair's_order": {"agree": 3, "disagree": 0}, "mean_difference": -0.16, "mean_absolute_difference_as_percent_of_the_mean_size": 1.5, "mean_absolute_difference_in_changes_between_members_as_percent_of_their_mean_size": 3.2}, "RPBE against r²SCAN": {"on_each_member's_sign": {"agree": 3, "disagree": 0}, "on_each_pair's_order": {"agree": 3, "disagree": 0}, "mean_difference": 0.293, "mean_absolute_difference_as_percent_of_the_mean_size": 2.8, "mean_absolute_difference_in_changes_between_members_as_percent_of_their_mean_size": 0.7}, "r²SCAN with spin–orbit coupling against r²SCAN": {"on_each_member's_sign": {"agree": 3, "disagree": 0}, "on_each_pair's_order": {"agree": 3, "disagree": 0}, "mean_difference": 0.0367, "mean_absolute_difference_as_percent_of_the_mean_size": 0.3, "mean_absolute_difference_in_changes_between_members_as_percent_of_their_mean_size": 2.5}, "LAK against r²SCAN": {"on_each_member's_sign": {"agree": 3, "disagree": 0}, "on_each_pair's_order": {"agree": 3, "disagree": 0}, "mean_difference": 0.00667, "mean_absolute_difference_as_percent_of_the_mean_size": 0.2, "mean_absolute_difference_in_changes_between_members_as_percent_of_their_mean_size": 2.1}, "TASK against r²SCAN": {"on_each_member's_sign": {"agree": 3, "disagree": 0}, "on_each_pair's_order": {"agree": 3, "disagree": 0}, "mean_difference": 0.0467, "mean_absolute_difference_as_percent_of_the_mean_size": 0.4, "mean_absolute_difference_in_changes_between_members_as_percent_of_their_mean_size": 3.5}, "HSE06 against r²SCAN": {"on_each_member's_sign": {"agree": 3, "disagree": 0}, "on_each_pair's_order": {"agree": 3, "disagree": 0}, "mean_difference": 0.00333, "mean_absolute_difference_as_percent_of_the_mean_size": 1.2, "mean_absolute_difference_in_changes_between_members_as_percent_of_their_mean_size": 11.2}}}, {"quantity": "the bulk's mean phonon-limited resistivity at 295 K, in µΩ cm", "methods_and_checks": ["Plane-wave PAW DFT, on perfect crystals, each at its functional's own 0 K lattice. The linearised Boltzmann equation was solved with harmonic phonons and their couplings from density-functional perturbation theory. It leaves out thermal expansion, anharmonicity, defects, and scattering by other electrons or by spins. A mean resistivity is that of the mean conductivity. A mean free path is the Fermi surface's ρλ over the resistivity, unless it's weighted by the current. This method missed its lab check. At room temperature the main method differed from the measured phonon-limited resistivities of 10 compounds by a factor of 1.6 on average (7 too low). Studies of one compound can differ by 70%. It differed from 16 less certain values, most of which include defects' resistance, by a factor of 1.9 on average (15 too low)."], "members": [{"member": "CaNi2Si2 (space group I4/mmm)", "r²SCAN": 13.0, "PBEsol": 12.4, "RPBE": 13.7}, {"member": "CaNi2P2 (space group I4/mmm)", "r²SCAN": 13.7, "PBEsol": 12.1, "RPBE": 14.7}, {"member": "CaNi2Ge2 (space group I4/mmm)", "r²SCAN": 18.3, "PBEsol": 17.4, "RPBE": 20.5}], "agreement": {"margin": 0.05, "all methods": {"on_each_member's_sign": {"agree": 3, "disagree": 0}, "on_each_pair's_order": {"agree": 2, "disagree": 1}}, "PBEsol against r²SCAN": {"on_each_member's_sign": {"agree": 3, "disagree": 0}, "on_each_pair's_order": {"agree": 2, "disagree": 1}, "mean_difference": -1.03, "mean_absolute_difference_as_percent_of_the_mean_size": 6.9, "mean_absolute_difference_in_changes_between_members_as_percent_of_their_mean_size": 18.9}, "RPBE against r²SCAN": {"on_each_member's_sign": {"agree": 3, "disagree": 0}, "on_each_pair's_order": {"agree": 3, "disagree": 0}, "mean_difference": 1.3, "mean_absolute_difference_as_percent_of_the_mean_size": 8.7, "mean_absolute_difference_in_changes_between_members_as_percent_of_their_mean_size": 28.3}}}, {"quantity": "the mean resistivity of a 10 nm square line with diffuse walls at 295 K, in µΩ cm", "methods_and_checks": ["Plane-wave PAW DFT, on perfect crystals, each at its functional's own 0 K lattice. Each film or square line is a flawless single crystal at 295 K, with the bulk's bands, and with walls that are assumed to scatter every electron diffusely. Grain boundaries, liners, surface states and confinement are left out, so the narrowest widths only show that model's limit. It's solved in the relaxation-time approximation, in which each state takes the transport time of the nearest patch of the Fermi surface in the bulk's full Boltzmann solution for scattering by phonons. A mean is over 192 evenly spread orientations, as for long grains in series. This model passed its lab check on elemental metals' films. With diffuse faces the main method differed from 16 measured rises in resistivity of thin single-crystal films, of 6 elemental metals and nearly all from one laboratory, by 39% on average (12 too low), where our limit for passing is 50%, and gave about half of the one magnet's. It differed from 12 less certain values by a factor of 1.5 on average. An earlier study of this model missed a stricter limit on more films. Lines are unchecked. No compound has a firm check."], "members": [{"member": "CaNi2Si2 (space group I4/mmm)", "r²SCAN": 22.2, "PBEsol": 21.5, "RPBE": 23.2}, {"member": "CaNi2P2 (space group I4/mmm)", "r²SCAN": 28.0, "PBEsol": 26.1, "RPBE": 29.4}, {"member": "CaNi2Ge2 (space group I4/mmm)", "r²SCAN": 28.0, "PBEsol": 26.8, "RPBE": 30.2}], "agreement": {"margin": 0.2, "all methods": {"on_each_member's_sign": {"agree": 3, "disagree": 0}, "on_each_pair's_order": {"agree": 2, "disagree": 0, "too_close_to_tell": 1}}, "PBEsol against r²SCAN": {"on_each_member's_sign": {"agree": 3, "disagree": 0}, "on_each_pair's_order": {"agree": 2, "disagree": 0, "too_close_to_tell": 1}, "mean_difference": -1.27, "mean_absolute_difference_as_percent_of_the_mean_size": 4.9, "mean_absolute_difference_in_changes_between_members_as_percent_of_their_mean_size": 20.7}, "RPBE against r²SCAN": {"on_each_member's_sign": {"agree": 3, "disagree": 0}, "on_each_pair's_order": {"agree": 2, "disagree": 0, "too_close_to_tell": 1}, "mean_difference": 1.53, "mean_absolute_difference_as_percent_of_the_mean_size": 5.9, "mean_absolute_difference_in_changes_between_members_as_percent_of_their_mean_size": 20.7}}}]}